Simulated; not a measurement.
{"formula": "Ti3Mn8Al", "space_group": "P3m1", "property": "relaxed structure and formation energy", "method": {"name": "r²SCAN", "program": "dft", "known_error": "On magnetic metals in our tests, it missed measured formation enthalpies by 0.08 eV per atom and volumes by 2% on average. Its competing phases and elements may have used any of our builds. Put on one zero, their energies agreed within 0.13 meV per atom in nine of ten, but about one magnetic run in fifty ended in another state."}, "notes": ["A learned potential took the relaxation's first steps, and DFT finished it. No distortion of lower symmetry was looked for, except any that an order of spins or orbitals brings, so the crystal may be unstable against one.", "In our tests the cohesive energies of 22 transition metals missed by 0.4 eV per atom on average, and a compound carries its elements' errors in proportion.", "The states at the Fermi level are averaged over about 0.1 eV.", "A label such as Ti1 counts that element's sites, in the structure's order.", "The formation energy is relative to ω-Ti (lower in r²SCAN than its usual form), antiferromagnetic δ-Mn (lower in r²SCAN than its usual form) and fcc Al.", "Our list of phases has no other structure of this formula, so none was compared.", "r²SCAN can give a metal moments that are too large, or that the real one lacks, and can choose the wrong order."], "caution": "Some of these results are doubtful; see the notes after them.", "values": {"formation_energy_eV_per_atom": -0.132, "energy_above_hull_meV_per_atom": 35, "cohesive_energy_eV_per_atom": 3.75, "band_gap_eV": 0.0, "states_at_fermi_level_per_eV_per_atom": 0.59, "unenhanced_sommerfeld_coefficient_mJ_per_K2_per_mol_of_atoms": 1.39, "density_g_per_cm3": 6.04, "volume_Å3_per_atom": 13.98, "magnetic_order": "antiferromagnetic", "kind_of_order_is_decided_in_this_method": true, "net_moment_μB_per_formula_unit": 0.0, "dimensions_of_bonding": 3, "is_polar": true, "nearest_neighbours_Å": {"Mn–Mn": 2.39, "Ti–Ti": 2.81, "Mn–Al": 2.84, "Ti–Mn": 2.84}, "neighbours": {"Ti1": "1 Ti at 2.81 Å, 12 Mn (6 at 2.86, 3 at 2.87 and 3 at 2.92 Å) and 3 Al at 3.05 Å", "Ti2": "4 Ti (1 at 2.81 and 3 at 3.09 Å) and 12 Mn (6 at 2.84, 3 at 2.89 and 3 at 2.92 Å)", "Ti3": "12 Mn (6 at 2.84, 3 at 2.88 and 3 at 2.92 Å), 1 Al at 2.86 Å and 3 Ti at 3.09 Å", "Mn1": "6 Mn (3 at 2.45 and 3 at 2.47 Å) and 6 Ti at 2.92 Å [icosahedron]", "Mn2": "6 Mn (3 at 2.46 and 3 at 2.47 Å), 3 Al at 2.91 Å and 3 Ti at 2.92 Å [icosahedron]", "Mn3": "6 Mn at 2.39 to 2.57 Å, 1 Al at 2.84 Å and 5 Ti (2 at 2.84, 2 at 2.86 and 1 at 2.88 Å) [icosahedron]", "Mn4": "6 Mn at 2.39 to 2.57 Å, 4 Ti (2 at 2.84, 1 at 2.87 and 1 at 2.89 Å) and 2 Al at 2.88 Å [icosahedron]", "Al": "12 Mn (3 at 2.84, 6 at 2.88 and 3 at 2.91 Å) and 4 Ti (1 at 2.86 and 3 at 3.05 Å)"}, "lowest_mixture_of_other_formulas": [{"formula": "TiMn2", "space_group": "P6_3/mmc", "share_of_atoms": 0.5, "formation_energy_eV_per_atom": -0.134, "structure_is_from": "the Materials Project"}, {"formula": "Mn2TiAl", "space_group": "Fm-3m", "share_of_atoms": 0.333, "formation_energy_eV_per_atom": -0.299, "structure_is_from": "the Materials Project"}, {"formula": "Mn", "share_of_atoms": 0.167}], "energy_above_that_mixture_meV_per_atom": 35}, "structure": {"cell": {"a": 4.962, "c": 7.867}, "sites": [["Ti", "1a", 0, 0, 0], ["Ti", "1a", 0, 0, 0.3571], ["Ti", "1b", "1/3", "2/3", 0.5032], ["Mn", "1c", "2/3", "1/3", 0.4289], ["Mn", "1c", "2/3", "1/3", 0.9298], ["Mn", "3d", 0.4942, 0.5058, 0.1817], ["Mn", "3d", 0.8393, 0.1607, 0.68], ["Al", "1b", "1/3", "2/3", 0.867]], "relaxed_in": "r²SCAN", "before_relaxation": {"source": "a calculated one, made by putting other elements into a structure from the Materials Project or the Crystallography Open Database and relaxing it with the learned potential PET-OMat", "space_group": "P3m1", "cell": {"a": 4.704, "c": 7.808}, "sites": [["Ti", "1a", 0, 0, 0], ["Ti", "1a", 0, 0, 0.3754], ["Ti", "1b", "1/3", "2/3", 0.5081], ["Mn", "1c", "2/3", "1/3", 0.4357], ["Mn", "1c", "2/3", "1/3", 0.9388], ["Mn", "3d", 0.4936, 0.5064, 0.189], ["Mn", "3d", 0.839, 0.161, 0.6908], ["Al", "1b", "1/3", "2/3", 0.8766]]}}, "notes_on_the_results": {"notes": ["The hull is built from a list of measured and predicted phases of these elements, in the same method. Most of those were relaxed by a learned potential and then loosely by DFT, which in a few left the potential's cell as it was. Where a further search of such a phase's structure and magnetic order ended lower and lowers the hull, that result counts.", "The relaxed crystal is itself among the listed phases, one built by analogy with a form of Zr₃Mn₈Al.", "In its magnetic order, a distortion strains the crystal by up to 1.6% and shifts atoms by up to 0.10 Å, which is averaged out in the structure that is given."]}, "run_times": {"relaxation_and_ground_state": ["The learned potential PET-OMat, first guess at the structure, which DFT may not use (12 atoms): 9 s on 4 vCPUs (AMD EPYC).", "r²SCAN single point, 8 runs (12 atoms, spin-polarised): from 48 s (75 k-points) to 6.4 min (243 k-points, light settings) on 4 vCPUs (AMD EPYC), summing to 26 min.", "r²SCAN single point (12 atoms, 243 k-points, spin-polarised, light settings): 6.4 min on 16 vCPUs (Intel Xeon).", "r²SCAN relaxation, 14 runs (spin-polarised): from 15 s (12 atoms, 288 k-points, 2 steps) to 2.8 min (24 atoms, 128 k-points, 10 steps) on 16 vCPUs, summing to 15 min.", "r²SCAN single point, 19 runs (12 atoms, light settings): from 9 s (243 k-points) to 41 s (243 k-points, spin-polarised) on 4 vCPUs (AMD EPYC), summing to 8.9 min.", "r²SCAN single point, 50 runs (spin-polarised): from 8 s to 64 s (both of those: 24 atoms, 144 k-points, light settings) on 16 vCPUs, summing to 25 min.", "r²SCAN single point with band energies (24 atoms, 280 k-points, bands at 210 k-points, spin-polarised): 3.7 min on 16 vCPUs (AMD EPYC).", "Together these used 16 vCPU-hours."]}}